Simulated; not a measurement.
{"formula": "BaAg2Au", "space_group": "R-3m", "property": "electric field gradients and quadrupole couplings", "method": {"name": "r²SCAN", "program": "dft", "known_error": "These runs use's own PAW data, which differ from the ground state's."}, "notes": ["The gradients are for atoms at rest. Vzz is the tensor's principal value of largest size. A coupling is the size of eQVzz/h, for the isotope's tabulated quadrupole moment Q (Stone, IAEA, INDC(NDS)-0833, 2021).", "Spin–orbit coupling is left out, which can move the gradients at and beside Au. In our tests it moved some heavy elements' by next to nothing, and Bi's in Bi₂Se₃ by over half."], "caution": "Some of these results are doubtful; see the notes after them.", "values": {"sites": {"Ba": {"Vzz_1e21_V_per_m2": -6.98, "asymmetry": 0.0, "isotope": "137Ba", "quadrupole_coupling_size_MHz": 39.8, "highest_NQR_line_MHz": 19.9}, "Ag": {"Vzz_1e21_V_per_m2": 13.1, "asymmetry": 0.0}, "Au": {"Vzz_1e21_V_per_m2": 26.6, "asymmetry": 0.0, "Vzz_axis": "along c", "isotope": "197Au", "quadrupole_coupling_size_MHz": 351, "highest_NQR_line_MHz": 176}}}, "structure": {"cell": {"a": 4.764, "c": 16.418}, "sites": [["Ba", "3a", 0, 0, 0], ["Ag", "6c", 0, 0, 0.1999], ["Au", "3b", 0, 0, 0.5]], "relaxed_in": "r²SCAN", "starting_structure": "a calculated one from the Alexandria database"}, "ground_state": {"method": "r²SCAN", "program": "dft", "energy_above_hull_meV_per_atom": 108, "magnetic_order": "none"}, "notes_on_the_results": {"notes": ["By Löwdin's projections in the DFT code, Au's d orbitals hold 9.78 electrons, and dxy + dx²−y² − (dxz + dyz)/2 − dz² is −0.02, with z along the axis of Vzz. These counts move charge from anions to cations, so they compare only between sites with like neighbours, and to about 0.03 electron. A positive imbalance makes Vzz more positive, but uneven p orbitals, which aren't counted, often outweigh it.", "The gradient at Au is less sure than the known error says. Those of linear gold(I) were 11 to 38% too small, and those of square-planar gold(III) up to 1.9 mm/s off, most of all where the measured one is near zero.", "At Ba and Ag, a coarser mesh of k-points may change the gradient by up to a quarter, or by 0.04 × 10²¹ V/m² where it is small."]}, "run_times": {"this_property": ["r²SCAN single point with electric field gradients (4 atoms, 11,664 k-points): 2.7 min on 4 vCPUs (Intel Xeon).", "r²SCAN single point with electric field gradients on a coarser k-mesh as a check (4 atoms, 4,500 k-points): 81 s on 4 vCPUs (Intel Xeon).", "r²SCAN single point (4 atoms, 1,960 k-points): 34 s on 4 vCPUs (Intel Xeon).", "Together these used 18 vCPU-minutes."]}}